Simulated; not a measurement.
{"formula": "C13H21Cl2FN2Pd", "space_group": "P-1", "property": "effective masses", "method": {"name": "r²SCAN+rVV10 without spin–orbit coupling or phonons, as the bare bands' conductivity masses, averaged over each edge's carriers at 300 K", "program": "The DFT code and BoltzTraP2 26.3.1"}, "notes": ["A carrier's mass is the harmonic mean over directions.", "The distance to the next band is the least at one k-point, among the states within 0.1 eV of the edge.", "Values are capped at 50 mₑ. A heavier mass is only rough, and the interpolation's noise can make it far too light.", "Coordinates of k are in the reciprocal axes of the conventional cell.", "The remaining notes are on the crystal's structure and ground state.", "In a crystal of molecules, the gap in r²SCAN+rVV10 was typically 35 to 45% narrower than by G₀W₀ in our tests."], "caution": "Some of these results are doubtful; see the notes after them.", "values": {"electron_mass_mₑ": 7.8, "electron_masses_by_direction_mₑ": {"at 5° from the normal to the bc plane": 4.4, "at 15° from c": 8.7, "at 2° from b": 23}, "electron_density_of_states_mass_mₑ": 7.5, "effective_density_of_conduction_states_at_300_K_per_cm3": 5.2e+20, "conduction_bottom_at": "near k = (0.1, −0.39, 0.33)", "distance_to_the_next_conduction_band_eV": 0.01, "hole_mass_mₑ": 8.0, "hole_masses_by_direction_mₑ": {"at 4° from b": 3.1, "at 11° from [111]": 21, "at 17° from [10−1]": "over 50"}, "hole_density_of_states_mass_mₑ": 7.3, "effective_density_of_valence_states_at_300_K_per_cm3": 4.9e+20, "valence_top_at": "Γ", "distance_to_the_next_valence_band_eV": 0.05}, "structure": {"cell": {"a": 8.334, "b": 9.377, "c": 11.414, "alpha": 105.78, "beta": 95.47, "gamma": 115.79}, "sites": [["N", "2i", 0.013, 0.3681, 0.2748], ["N", "2i", 0.4786, 0.0629, 0.2877], ["H", "2i", 0.0127, 0.4145, 0.7048], ["H", "2i", 0.0329, 0.8049, 0.9034], ["H", "2i", 0.0597, 0.1754, 0.5536], ["H", "2i", 0.087, 0.5362, 0.1707], ["H", "2i", 0.0843, 0.1745, 0.2241], ["H", "2i", 0.1238, 0.556, 0.4553], ["H", "2i", 0.1761, 0.387, 0.436], ["H", "2i", 0.1997, 0.0758, 0.5842], ["H", "2i", 0.2036, 0.3453, 0.1706], ["H", "2i", 0.1942, 0.4705, 0.9882], ["H", "2i", 0.2342, -0.0037, 0.1572], ["H", "2i", 0.289, 0.5459, 0.3704], ["H", "2i", 0.2649, 0.1298, 0.9672], ["H", "2i", 0.2877, 0.1095, 0.3794], ["H", "2i", 0.2916, 0.8513, 0.3282], ["H", "2i", 0.3671, 0.9018, 0.0987], ["H", "2i", 0.4551, 0.8215, 0.2471], ["H", "2i", 0.462, 0.2879, 0.3547], ["H", "2i", 0.4725, 0.052, 0.5912], ["H", "2i", 0.4743, 0.363, 0.9065], ["H", "2i", 0.4818, 0.7849, 0.5279], ["Pd", "2i", 0.2398, 0.7944, 0.6985], ["C", "2i", 0.0224, 0.5186, 0.783], ["C", "2i", 0.0709, 0.2642, 0.1857], ["C", "2i", 0.1596, 0.4706, 0.3917], ["C", "2i", 0.1656, 0.1769, 0.6192], ["C", "2i", 0.2127, 0.6156, 0.8672], ["C", "2i", 0.2828, 0.5761, 0.9622], ["C", "2i", 0.3325, 0.7493, 0.8347], ["C", "2i", 0.375, 0.0197, 0.1566], ["C", "2i", 0.4101, 0.1995, 0.0146], ["C", "2i", 0.4332, 0.1761, 0.3792], ["C", "2i", 0.4338, 0.91, 0.3194], ["C", "2i", 0.4706, 0.6692, 0.0209], ["C", "2i", 0.4796, 0.1585, 0.1088], ["Cl", "2i", 0.0775, 0.1482, 0.7527], ["Cl", "2i", 0.3668, 0.3772, 0.662], ["F", "2i", 0.1474, 0.8337, 0.5385]], "relaxed_in": "r²SCAN+rVV10", "starting_structure": "a measured one from the Crystallography Open Database"}, "ground_state": {"method": "r²SCAN+rVV10", "program": "dft", "energy_above_hull_meV_per_atom": 225, "magnetic_order": "none"}, "notes_on_the_results": {"notes": ["Holes, whose edge lies at Γ: 3.13 mₑ at 4° from b, 21.2 at 11° from [111] and 120 at 17° from [10−1], with a harmonic mean of 8.00. Their density-of-states mass, with all bands and valleys, is 7.26 mₑ. At the edge's own wavevector, the next band lies 0.19 eV lower. Among the states within 0.1 eV of the edge, that vertical distance falls to about 0.05 eV.", "HSE06 puts the conduction bottom at zone-boundary point k = (0, 0.5, −0.5), so the electrons' masses may differ from these."], "on_the_method": {"known_error": "We have no test on crystals of molecules or on bands as narrow as its electrons' and holes', whose masses depend strongly on the functional, and whose real carriers often hop as small polarons."}}, "run_times": {"this_property": ["r²SCAN+rVV10 single point with band energies, 6 runs (80 atoms, 18 k-points): from 17 s (bands at 46 k-points) to 2.4 min (bands at 320 k-points) on 16 vCPUs, summing to 6.5 min.", "BoltzTraP2, band interpolation and Boltzmann transport (80 atoms, 10 bands, 364 irreducible k-points): 4 s on 4 vCPUs (AMD EPYC).", "Together these used 1.7 vCPU-hours."]}}